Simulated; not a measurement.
{"formula": "Sr8AgGa2", "space_group": "Cm", "property": "orbital make-up of the electronic states", "method": {"name": "r²SCAN, with Löwdin's projections of the states", "program": "our DFT code", "known_error": "In our tests on 61 crystals, our DFT code and VASP agreed within 0.05 eV on a centre and 1 point on a share nine times in ten, but another choice of orbitals often changes a share by 10 to 60% of itself, and typically moves a centre by 0.1 eV, or by 0.3 for an early metal's d and 0.7 for a metal's p."}, "notes": ["Our DFT code projects the states on free atoms' orbitals, made orthogonal by Löwdin's method, and our own script averages over energy, so counts and shares are approximate.", "A shell's centre is the mean energy of the middle 80% of its filled states, over all its element's atoms, and its marks are the means around their 10% and 90% points. Its count includes its share of the bonds, so a formally empty shell has one too.", "Energies are from the Fermi level, and states are counted down to −12 eV, or −17 for Ga 4s and Ga 4p. A shell may have gaps between its marks, so its centre is a mean and needn't be a level. Weight in a distant band can pull a mark far out, and the centre too.", "Densities of states are of both spins, and are converged to about 5%, except beside narrow peaks and in dips. Those at the Fermi level are averaged over about 0.1 eV, so beside a steep edge they take in its tail.", "The rest of the states lies in shells that aren't named, such as most elements' outer s, or in no orbital, as between the atoms. Most metals' empty p shells aren't projected on, so their neighbours' counts and shares take in part of that weight.", "The empty d shell of Sr is projected on for the shares, and not for the counts.", "The d shell of Sr is wide enough to take in part of the neighbours' states, so its weight at the Fermi level can be too high."], "caution": "The crystal's structure or ground state is in some doubt; see the notes after the results.", "structure": {"cell": {"a": 9.921, "b": 14.368, "c": 6.913, "beta": 108.27}, "sites": [["Sr", "2a", 0, 0, 0], ["Sr", "2a", 0.2659, 0, 0.592], ["Sr", "4b", 0.1276, 0.2885, 0.7838], ["Sr", "4b", 0.3362, 0.3673, 0.3895], ["Sr", "4b", 0.4229, 0.1352, 0.1795], ["Ag", "2a", 0.6356, 0, 0.9924], ["Ga", "4b", 0.1345, 0.1862, 0.3009]], "relaxed_in": "r²SCAN", "starting_structure": "a calculated one from the Alexandria database"}, "values": {"filled_shells": {"Ag 4d": {"electrons_per_atom": 9.9, "centre_eV": -4.87, "lower_mark_eV": -4.9, "upper_mark_eV": -4.8}, "Ga 4s": {"electrons_per_atom": 1.7, "centre_eV": -5.63, "lower_mark_eV": -6.0, "upper_mark_eV": -3.3}, "Ga 4p": {"electrons_per_atom": 3.6, "centre_eV": -0.92, "lower_mark_eV": -1.9, "upper_mark_eV": -0.2}}, "states_at_the_fermi_level_per_eV_per_atom": 0.71, "mean_states_per_eV_per_atom_in_ranges_from_the_fermi_level": {"−1.5 to 0 eV": 0.71, "−0.3 to 0 eV": 0.93, "0 to 0.3 eV": 0.75, "0 to 1.5 eV": 1.04}, "shares_at_the_fermi_level_percent": {"Sr 4d": 60, "Ga 4p": 22, "the rest": 18}, "states_at_the_fermi_level_per_eV_per_atom_of_its_element": {"Sr 4d": 0.58, "Ag 4d": 0.016, "Ga 4s": 0.018, "Ga 4p": 0.84}}, "ground_state": {"method": "r²SCAN", "program": "our DFT code", "energy_above_hull_meV_per_atom": 87, "magnetic_order": "ferromagnetic", "kind_of_order_is_decided_in_this_method": false}, "notes_on_the_results": {"notes": ["Within 1.5 eV of the Fermi level the density of states, per eV and atom and averaged over about 0.1 eV, is highest (1.24) at +0.70 eV. Within 1.5 eV of the Fermi level it is lowest (0.47) at −0.85 eV.", "The remaining notes are on the crystal's structure and ground state.", "The magnetic order is undecided, since no order with opposed spins was tried. DFT often gives a metal weak moments that the real one lacks, so this one's may not be real."]}, "run_times": {"this_property": ["Our DFT code, r²SCAN single point with density of states, 4 runs (11 atoms, 150 k-points, 810-point k-mesh for the density of states, spin-polarised): 6.5 to 9.2 min each on 16 vCPUs, summing to 32 min.", "Of these, the runs added for the analysis of the shells (methods run: r²SCAN) used 4.2 vCPU-hours.", "Of these, the runs added for the analysis of the Fermi level (methods run: r²SCAN) used 4.4 vCPU-hours.", "A calculation may also rest on runs that weren't added for it."]}}